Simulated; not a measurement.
{"material": "amorphous Sn₆₁Ga₃₂Zn₇ oxide", "nominal_atomic_percent": {"Ga": 11.55, "O": 63.9, "Sn": 22.02, "Zn": 2.53}, "how_its_cells_were_made": "The learned potential PET-MAD-S 1.6 cooled 6 melts of about 101 atoms (starting temperature 3300 to 3800 K) at 72 to 84 K/ps, with its pressure corrected to DFT's, to 45% of their starting temperature, and then to 300 K in a few ps. VASP, in r²SCAN+rVV10 without spin, then relaxed each glass's atoms and volume at 0 K. Springs kept the hot anions from pairing. So fast a quench leaves more disorder than a real glass has, and the composition may really crystallise or unmix.", "cells": 6, "density": {"method": "The volume that VASP's r²SCAN+rVV10 gave after the learned potential's quench.", "known_error": "It was 4% from the measured density (root mean square) in 45 oxide glasses and dense films.", "g_per_cm3": 6.21}, "thermal_conductivity": {"method": "Calculated by the harmonic theory of Allen and Feldman, in r²SCAN+rVV10 without spin, by our plane-wave PAW DFT code. That relaxed each cell's atoms again at its volume, to 0.003 eV/Å, and found its force constants by perturbation theory, at 500 eV and Γ. They were interpolated to 4×4×4 wavevectors, with the long-ranged forces of the Born charges. A mode's diffusivity sums its couplings to the others by the heat flux, and we gave that sum's delta function a Gaussian's standard deviation of 1 to 1.1 meV, which is four spacings of the lower half of the modes. The modes have Bose–Einstein statistics, and the structure is frozen at every temperature. Anharmonicity, the long free paths of sound waves, any electrons' heat and a film's interfaces are left out.", "known_error": "It usually reads low, and it failed its check on films. For about 55 bulk oxide glasses at room temperature, it gave a median 0.8 of the measured value, and 0.65 to 1.1 for eight in ten. About a quarter of those were measured as diffusivities, which we multiplied by our own heat capacities. For 19 oxide and nitride films the median was 0.8 too, but that range was 0.5 to 1.6, and it predicted the changes between one laboratory's films no better than assuming none. In–Zn and In–Ga–Zn oxides read 0.45 to 0.75, and no oxide of Hf or Zr could be checked. Other temperatures are nearly unchecked, and the cold values can be much lower still, as Si₃N₄'s was at 100 K.", "numerical_tests": "In tests on three to fourteen oxide cells each, other k-points, a higher cutoff or HSE06 moved the value at 300 K by under 2%. Twice the atoms moved Al₂O₃'s by 2%, and SiO₂'s by −1 ± 8%. VASP's force constants, with our own sum, agreed within 3% in two cells.", "at_300_k_w_per_m_k": 0.849, "its_standard_error_over_the_cells": 0.009, "by_cell_at_300_k_w_per_m_k": {"1": 0.835, "2": 0.862, "3": 0.845, "4": 0.876, "5": 0.818, "6": 0.86}, "thermal_diffusivity_at_300_k_mm2_per_s": 0.337, "by_temperature_w_per_m_k": {"100 K": 0.448, "150 K": 0.606, "200 K": 0.716, "250 K": 0.794, "300 K": 0.849, "400 K": 0.918, "500 K": 0.955, "600 K": 0.978}}, "minimum_thermal_conductivity": {"method": "Cahill and Pohl's formula, for comparison, with the speeds of sound from Voigt's averages of VASP's r²SCAN+rVV10 elastic constants. For those a learned potential proposed how the ions follow a strain.", "known_error": "For about 75 oxides and nitrides, the value at 300 K was a median 1.0 times the measured one, and 0.7 to 1.6 for eight in ten. Such cells' Young's moduli average about a fifth under the measured ones, so the speeds are probably a tenth low.", "longitudinal_and_transverse_speeds_km_per_s": [5.49, 2.83], "at_300_k_w_per_m_k": 1.0, "at_high_temperature_w_per_m_k": 1.2}, "thermodynamics": {"method": "Our harmonic sums over the same r²SCAN+rVV10 modes of our DFT code, at constant volume.", "known_error": "They weren't checked against measurements. They leave out anharmonicity, expansion, the glass transition and the configurational entropy.", "heat_capacity_j_per_g_k": {"100 K": 0.167, "150 K": 0.252, "200 K": 0.319, "250 K": 0.369, "300 K": 0.406, "400 K": 0.454, "500 K": 0.482, "600 K": 0.498}, "vibrational_entropy_at_300_k_j_per_k_and_mole_of_atoms": 19.4, "zero_point_energy_mev_per_atom": 69.2}, "vibrations": {"method": "Our sums over the same harmonic r²SCAN+rVV10 modes and Allen–Feldman diffusivities of our DFT code, with the cells pooled. A participation ratio is 1 where all atoms share a mode's energy equally.", "known_error": "They weren't checked against measurements. In four cells of various glasses, VASP's wavenumbers agreed within about 5 cm⁻¹ (root mean square). So small a cell describes the lowest band poorly, and overstates a localised mode's participation ratio.", "columns": ["per cent of the modes", "their mean diffusivity in mm²/s", "per cent of the conductivity at 300 K", "their mean participation ratio at Γ", "per cent of the infrared intensity at Γ, by the Born charges of every cell"], "by_wavenumber_per_cm": {"0 to 50": [1.1, 1.132, 5.0, 0.15, 0.1], "50 to 100": [6.6, 0.543, 14.1, 0.27, 0.9], "100 to 150": [10.0, 0.447, 17.2, 0.31, 1.8], "150 to 200": [9.6, 0.408, 14.6, 0.38, 3.7], "200 to 250": [9.5, 0.353, 12.1, 0.4, 6.0], "250 to 300": [8.7, 0.289, 8.6, 0.42, 8.7], "300 to 350": [6.7, 0.221, 4.8, 0.35, 8.7], "350 to 400": [5.3, 0.196, 3.2, 0.28, 8.3], "400 to 450": [5.6, 0.213, 3.4, 0.26, 10.3], "450 to 500": [6.0, 0.259, 4.0, 0.27, 12.5], "500 to 550": [6.2, 0.262, 3.9, 0.27, 12.8], "550 to 600": [5.7, 0.268, 3.3, 0.25, 8.6], "600 to 650": [5.2, 0.256, 2.6, 0.24, 6.8], "650 to 700": [5.0, 0.206, 1.8, 0.19, 4.4], "700 to 750": [4.3, 0.144, 1.0, 0.14, 3.2], "750 to 800": [3.0, 0.081, 0.3, 0.08, 2.1], "800 to 850": [1.4, 0.041, 0.1, 0.05, 1.0], "850 to 900": [0.2, 0.01, 0.0, 0.02, 0.2]}}, "dielectric_response": {"method": "Perturbation theory in r²SCAN+rVV10 by our DFT code, on a shifted 2×2×2 mesh, with the ions' part from the harmonic modes at Γ. One soft mode can dominate that part in a cell, so these are medians over every cell.", "known_error": "These weren't themselves checked against measurements. In 356 oxide cells both constants were a median 2% above those of a method in VASP, whose static constant erred by about 25% against measured oxides. That one was 1.6 to 1.8 times too high for five of nine films with much La or Zr, and only 0.4 to 0.6 of the four highest measured constants, those of Nb₂O₅, SrTa₂O₆, LaLuO₃ and a bismuth borate.", "electronic_dielectric_constant": 4.13, "static_dielectric_constant": 13.9, "mean_born_charges_e": {"Ga": 3.1, "O": -2.06, "Sn": 4.1, "Zn": 2.25}}, "run_times": ["r²SCAN+rVV10 relaxation, perturbation theory with a field and Allen–Feldman sums in our DFT code, 6 runs (97 to 103 atoms): 560 to 810 s each on 16 vCPUs (AMD EPYC)."]}